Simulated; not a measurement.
{"formula": "SrSnO3", "space_group": "Pm-3m", "property": "effective masses", "method": {"name": "r²SCAN without spin–orbit coupling or phonons, as the bare bands' conductivity masses, averaged over each edge's carriers at 300 K", "program": "The DFT code and BoltzTraP2 26.3.1", "known_error": "In our tests against HSE06 with spin–orbit coupling, r²SCAN's mean masses were 8% off for the electrons of 12 semiconductors and 13% off for the holes of nine, which were mostly too light."}, "notes": ["The distance to the next band is the least at one k-point, among the states within 0.1 eV of the edge.", "The remaining notes are on the crystal's structure and ground state.", "The gap of an oxide of Zn, Cd, In or tetravalent Sn in r²SCAN is often half the real one."], "values": {"electron_mass_mₑ": 0.23, "electron_density_of_states_mass_mₑ": 0.23, "effective_density_of_conduction_states_at_300_K_per_cm3": 2.7e+18, "conduction_bottom_at": "Γ", "distance_to_the_next_conduction_band_eV": 3.59, "hole_mass_mₑ": 1.9, "hole_density_of_states_mass_mₑ": 5.4, "effective_density_of_valence_states_at_300_K_per_cm3": 3.2e+20, "valence_top_at": "R", "distance_to_the_next_valence_band_eV": 0.0}, "structure": {"cell": {"a": 4.06}, "sites": [["Sr", "1a", 0, 0, 0], ["Sn", "1b", 0.5, 0.5, 0.5], ["O", "3c", 0, 0.5, 0.5]], "relaxed_in": "r²SCAN", "starting_structure": "a calculated one from the Materials Project"}, "ground_state": {"method": "r²SCAN", "program": "dft", "energy_above_hull_meV_per_atom": 35, "magnetic_order": "none"}, "notes_on_the_results": {"notes": ["Three bands meet at the valence top.", "The remaining notes are on the crystal's structure and ground state.", "The crystal lies 35 meV per atom above another structure of this formula, a measured one (COD 9014162) in space group Pnma."]}, "run_times": {"this_property": ["r²SCAN single point with band energies, 6 runs (5 atoms, 128 k-points): from 1 s (bands at 24 k-points) to 4 s (bands at 320 k-points) on 4 vCPUs (AMD EPYC), summing to 14 s.", "BoltzTraP2, band interpolation and Boltzmann transport (5 atoms, 4 bands, 283 irreducible k-points): 19 s on 4 vCPUs (AMD EPYC).", "Together these used 2.2 vCPU-minutes."]}}